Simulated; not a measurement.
{"formula": "Bi12SnO20", "space_group": "I23", "property": "point defect", "of": {"defect": "Mn on Sn's site"}, "method": {"name": "r²SCAN supercell at one k-point, searched from several starting structures in PBEsol, relaxed in VASP, given its energies by single points in our DFT code, corrected for its size, and set against HSE06's band edges", "program": "VASP 6.6.1 for the supercells' structures, with our DFT code for their energies, our DFT code for the band edges and the permittivity, and pydefect 0.10.1 for the correction", "known_error": "Twenty-nine levels of Ti to Cu, nearly all in tetrahedral semiconductors, were 0.2 eV from measured ones on average, but both in gaps of over 3.5 eV were 0.8 too high; formation energies were 0.5 eV off for Schottky and Frenkel pairs, nearly all in halides, and a like calculation of neutral oxygen vacancies was 0.8 eV off. All those tests but the oxygen vacancies' had VASP's energies for the supercells, and not our DFT code's. The cells weren't relaxed again in our DFT code, which would usually change the energies only slightly. A capture's relaxation and emission peak are more sensitive to that."}, "notes": ["Where Mn has a partly filled d or f shell, its levels are less sure, since r²SCAN misplaces such a shell.", "O₂ is taken as no richer than at 1000 K and 1 bar, and all else is at 0 K.", "Only the nearest neighbours are listed, so longer bonds may be left out. In such a compound of Bi, HSE06's gap may be too wide as well as too narrow, and the levels' depths err with it. The edges' error also passes into the formation energies of charged states, and of those with a shallow or localised carrier.", "The remaining notes are on the crystal's structure and ground state.", "With spin–orbit coupling a gap in r²SCAN is usually too narrow, so it needn't be nearer the real one than the gap without."], "caution": "Some of these results are doubtful; see the notes after them.", "values": {"host_band_gap_eV": 3.52, "stable_charges": [3, 2, 1, -2], "transition_levels": [{"charges": "+3/+2", "above_valence_band_eV": 0.57, "below_conduction_band_eV": 2.94}, {"charges": "+2/+1", "above_valence_band_eV": 0.95, "below_conduction_band_eV": 2.56}, {"charges": "+1/-2", "above_valence_band_eV": 2.45, "below_conduction_band_eV": 1.06}], "formation_energy_with_fermi_level_at_valence_band_top_eV": {"+3": -4.04, "+2": -3.46, "+1": -2.51, "0": 0.12, "-1": 2.54, "-2": 4.85}, "formation_energy_with_fermi_level_in_mid_gap_eV": -0.76, "growth_for_these_energies": {"favours_the_defect": "most", "chemical_potentials_from_elements_at_0_K_eV": {"Mn": -3.92, "Sn": -3.54}, "in_equilibrium_with": ["the phases into which the crystal would decompose, in its place", "solid Bi₂O₃ from the Materials Project", "solid Bi₃Mn₃O₁₁ (structure by analogy)", "solid BiMn₂O₅ from the Materials Project"]}, "unpaired_electrons": {"+3": 0, "+2": 1, "+1": 2, "-2": 5}, "capture_of_a_carrier": {"charge_before": -2, "captures": "hole", "zero_phonon_line_eV": 2.31, "relaxation_energy_eV": null, "mean_phonon_energy_meV": null, "huang_rhys_factor": null, "classical_barrier_to_nonradiative_capture_eV": null, "emission_peak_if_radiative_eV": null, "emission_width_at_300_K_eV": null}}, "structure": {"cell": {"a": 10.26}, "sites": [["Bi", "24f", 0.0153, 0.1767, 0.3198], ["Sn", "2a", 0, 0, 0], ["O", "8c", 0.1888, 0.1888, 0.1888], ["O", "8c", 0.3894, 0.3894, 0.3894], ["O", "24f", 0.0119, 0.3661, 0.7455]], "relaxed_in": "r²SCAN", "starting_structure": "a calculated one from the Materials Cloud three-dimensional crystals database, as copied in the data set Massive Atomic Diversity"}, "ground_state": {"method": "r²SCAN", "program": "our DFT code", "energy_above_hull_meV_per_atom": 16, "magnetic_order": "none"}, "notes_on_the_results": {"notes": ["Charges from +3 to −3 were calculated, in a supercell of 66 atoms whose images lie 10.3 Å apart. There, at one mean-value k-point, away from Γ, VASP relaxed 34 defect structures with PBEsol, and then, with r²SCAN, the best at each charge that the defect held. A relaxation stops, often at its first step in the second functional, once it is predicted to gain under 4 meV more in the first or 8 meV in the second, and that gain is counted. One that runs out of steps may have up to 50 meV left. The size correction (after Kumagai and Oba) uses a static permittivity of 39.", "Aligned by the mean electrostatic potential, HSE06's valence-band top lies 0.50 eV below r²SCAN's, and its conduction-band bottom 0.20 eV above r²SCAN's, whose gap is 2.82 eV with the supercell's settings. These values leave out spin–orbit coupling, which narrows the ground state's gap by 0.28 eV. Unless it is said below, a deep level stays put while those edges move, so its depth changes by that edge's shift.", "The formation energies and levels are from single points in our DFT code with r²SCAN, at the same k-point, on the structures that VASP relaxed: the perfect cell's and the defect's at charges of +3, +2, +1, 0, −1, −2 and −3. The elements' energies are our DFT code's too, as the chemical potentials are. The structures, the spins, the orbitals that decide which states count and the relaxation that follows a capture are VASP's. So are r²SCAN's own gap and band edges above, and the energy by which the perfect crystal traps a carrier, which therefore compares only roughly with the energies here.", "The level (+1/−2) takes more than one electron at once (negative U), and there the charge 0 lies 0.18 eV higher and −1 lies 0.14 eV higher.", "At a charge of +3, it has 4 O at 1.63 Å, where Sn had 4 O at 1.97 Å. At a charge of +2, with one unpaired electron and 90% of the atoms' spin on one Mn, it has 4 O at 1.65 Å, where Sn had 4 O at 1.97 Å. At a charge of +1, with two unpaired electrons and 88% of the atoms' spin on one Mn, it has 4 O at 1.70 Å, where Sn had 4 O at 1.97 Å. At a charge of −2, with five unpaired electrons and 94% of the atoms' spin on one Mn, it has 4 O at 2.06 Å, where Sn had 4 O at 1.97 Å.", "These energies put the crystal 16 meV per atom above its competing phases of other formulas, which is within the functional's error, so it is taken as level with them, which narrows the chemical potentials' range or fixes them.", "At a charge of −2 the defect can capture a hole from the valence-band top, which frees 2.31 eV. The energy that the atoms then give to phonons is uncertain, since before they move the captured carrier may lie partly in a band, so it isn't given, and nor is what follows from it. Any error in HSE06's gap passes into these energies. This capture is at the level (−1/−2), 2.31 eV above the valence-band top and 1.21 eV below the conduction-band bottom. That isn't among the levels above, since the state at a charge of −1 misses being stable by 0.14 eV where it comes nearest. In that state, with four unpaired electrons and 93% of the atoms' spin on one Mn, it has 4 O at 1.87 to 1.90 Å, where Sn had 4 O at 1.97 Å. Transitions within Mn's own d or f shells weren't calculated. The hole is taken from its band's edge, though by this method it first traps itself in this crystal, by perhaps 0.27 eV, which would lower the zero-phonon line by as much.", "With the Fermi level at the valence-band top, the formation energy is 11.52 eV at a charge of −3. By these runs that charge is never stable, and in a larger cell the defect may not keep it.", "The remaining notes are on the crystal's structure and ground state.", "The ground state's band edges weren't searched for again with spin–orbit coupling, so its gap with that may be too wide.", "Without spin–orbit coupling, a wide gap in r²SCAN of an oxide of Bi is typically within about 10% of the measured edge of absorption."]}, "run_times": {"this_property": ["Our DFT code, r²SCAN single point (33 atoms, 5×5×5 k-mesh): 16 s on 16 vCPUs (AMD EPYC).", "Our DFT code, r²SCAN single point, 8 runs (66 atoms, 1 k-point): from 27 s (charged cell) to 3.2 min (spin-polarised, charged cell) on 4 vCPUs (Intel Xeon), summing to 14 min.", "Our DFT code, HSE06 single point with band energies (33 atoms, 3×3×3 k-mesh, bands at 1 k-point): 96 s on 16 vCPUs (AMD EPYC).", "Our DFT code, r²SCAN single point with band energies (33 atoms, 32 k-points, bands at 4 k-points): 24 s on 4 vCPUs (AMD EPYC).", "Our DFT code, r²SCAN DFPT Γ-point phonons, permittivity and Born charges with their ground state (33 atoms, 3×3×3 k-mesh, further k-points of its own for the field's response): 2.4 min on 16 vCPUs (AMD EPYC).", "pydefect, finite-size charge corrections, 37 runs: 2 to 3 s each on 4 vCPUs, summing to 94 s.", "Its runs, timed or not, include those on the perfect crystal, and any on an element, but not those behind its hull of competing phases."]}}